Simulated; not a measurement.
{"formula": "MgCdO2", "space_group": "R-3m", "property": "point defect", "of": {"defect": "interstitial H"}, "method": {"name": "r²SCAN supercell at one k-point, searched from several starting structures in PBEsol, corrected for its size, and set against HSE06's band edges", "program": "VASP 6.6.1, with our DFT code for the band edges and the permittivity, and pydefect 0.10.1 for the correction", "known_error": "Hydrogen's levels were 0.07 eV from measured ones on average in eight semiconductors; formation energies were 0.5 eV off for Schottky and Frenkel pairs, nearly all in halides, and a like calculation of neutral oxygen vacancies was 0.8 eV off."}, "notes": ["Charges from +1 to −1 were calculated, in a supercell of 72 atoms whose images lie 9.5 Å apart. There, at one mean-value k-point, away from Γ, VASP relaxed ten defect structures with PBEsol, and then, with r²SCAN, the best at each charge that the defect held. A relaxation stops, often at its first step in the second functional, once it is predicted to gain under 4 meV more in the first or 8 meV in the second, and that gain is counted. One that runs out of steps may have up to 50 meV left. The size correction (after Kumagai and Oba) uses a static permittivity of 13.5 to 14.9 by axis.", "Only its likeliest places were calculated, so a lower one may have been missed. Only the nearest neighbours are listed, so longer bonds may be left out. HSE06 often makes so wide a gap too narrow, by a few tenths of an eV or, in the widest, by over 2 eV, so levels may lie further from one edge or both than is given, and one just inside the true gap may be missed. The edges' error also passes into the formation energies of charged states, and of those with a shallow or localised carrier.", "The remaining notes are on the crystal's structure and ground state.", "The gap of an oxide of Zn, Cd, In or tetravalent Sn in r²SCAN is often half the real one."], "caution": "Some of these results are doubtful; see the notes after them.", "values": {"host_band_gap_eV": 2.93, "stable_charges": [1, 0], "transition_levels": [{"charges": "+1/0", "above_valence_band_eV": 2.92, "below_conduction_band_eV": 0.02, "kind": "shallow donor"}], "formation_energy_with_fermi_level_at_valence_band_top_eV": {"+1": -0.84, "0": 2.08}, "formation_energy_with_fermi_level_in_mid_gap_eV": 0.63, "growth_for_these_energies": {"favours_the_defect": "most", "chemical_potentials_from_elements_at_0_K_eV": {"H": -0.71}, "in_equilibrium_with": ["H₂ gas at 1000 K and 1 bar"]}}, "structure": {"cell": {"a": 3.139, "c": 15.717}, "sites": [["Mg", "3a", 0, 0, 0], ["Cd", "3b", 0, 0, 0.5], ["O", "6c", 0, 0, 0.2604]], "relaxed_in": "r²SCAN", "starting_structure": "a calculated one from the Open Quantum Materials Database"}, "ground_state": {"method": "r²SCAN", "program": "our DFT code", "energy_above_hull_meV_per_atom": 59, "magnetic_order": "none"}, "notes_on_the_results": {"notes": ["Aligned by the mean electrostatic potential, HSE06's valence-band top lies 0.76 eV below r²SCAN's, and its conduction-band bottom 0.13 eV above r²SCAN's, whose gap is 2.04 eV with the supercell's settings. Unless it is said below, a deep level stays put while those edges move, so its depth changes by that edge's shift.", "The level (+1/0) is shallow: no deeper state of its electron was found by a search that began in PBEsol, and a hydrogen-like model with a calculated band mass of 0.26 free-electron masses binds it by roughly 0.017 eV.", "At a charge of +1, it has 1 O at 0.96 Å.", "With the Fermi level at the valence-band top, the formation energy is 6.24 eV at a charge of −1. By these runs that charge is never stable, and in a larger cell the defect may not keep it.", "H₂ is taken as no richer than at 1000 K and 1 bar, and all else is at 0 K. Steam and hydrogen's other gaseous compounds are counted only as solids at 0 K, so in a crystal that hydrogen reduces easily the true formation energy is higher. With the Fermi level less than 0.84 eV above the valence-band top its energy is below zero, so it would form until it had pushed the Fermi level back."]}, "run_times": {"this_property": ["Our DFT code, r²SCAN single point (4 atoms, 256 k-points): 2 s on 4 vCPUs (Intel Xeon 6975P-C).", "Our DFT code, HSE06 single point with band energies (4 atoms, 256 k-points, bands at 2 k-points): 16 s on 16 vCPUs (AMD EPYC).", "Our DFT code, r²SCAN single point with band energies (4 atoms, 500 k-points, bands at 4 k-points): 9 s on 4 vCPUs (Intel Xeon Platinum 8124M).", "Our DFT code, r²SCAN DFPT Γ-point phonons, permittivity and Born charges with their ground state (4 atoms, 432 k-points, further k-points of its own for the field's response): 20 s on 4 vCPUs (Intel Xeon 6975P-C).", "pydefect, finite-size charge corrections, 10 runs: 2 to 3 s each on 4 vCPUs, summing to 28 s.", "Its runs, timed or not, include those on the perfect crystal, and any on an element, but not those behind its hull of competing phases."]}}